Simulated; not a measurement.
{"formula": "Rb3ScBi2", "space_group": "Ibam", "property": "effective masses", "method": {"name": "r²SCAN+rVV10 without spin–orbit coupling or phonons, as the bare bands' conductivity masses, averaged over each edge's carriers at 300 K", "program": "The DFT code and BoltzTraP2 26.3.1", "known_error": "Without spin–orbit coupling, masses in compounds of Tl, Pb, Bi, Po or At can be far off, and in our tests on two lead chalcogenides were about four times the measured ones or more."}, "notes": ["A carrier's mass is the harmonic mean over directions.", "The distance to the next band is the least at one k-point, among the states within 0.1 eV of the edge.", "Spin–orbit coupling on its heavy atoms can change the masses markedly.", "The remaining notes are on the crystal's structure and ground state.", "Without spin–orbit coupling, the gap in r²SCAN+rVV10 of a compound of Pb, Bi or Po can be far wider than the real one, as it is in PbTe and Bi₂Te₃.", "With spin–orbit coupling a gap in r²SCAN+rVV10 is usually too narrow, so it needn't be nearer the real one than the gap without."], "values": {"electron_mass_mₑ": 0.34, "electron_masses_by_direction_mₑ": {"along a": 0.31, "along c": 0.33, "along b": 0.39}, "electron_density_of_states_mass_mₑ": 0.32, "effective_density_of_conduction_states_at_300_K_per_cm3": 4.6e+18, "conduction_bottom_at": "Γ", "distance_to_the_next_conduction_band_eV": 0.43, "hole_mass_mₑ": 0.84, "hole_masses_by_direction_mₑ": {"along c": 0.4, "along a": 0.95, "along b": 36}, "hole_density_of_states_mass_mₑ": 1.6, "effective_density_of_valence_states_at_300_K_per_cm3": 5e+19, "valence_top_at": "Γ", "distance_to_the_next_valence_band_eV": 0.52}, "structure": {"cell": {"a": 8.775, "b": 16.342, "c": 7.477}, "sites": [["Rb", "4a", 0, 0, 0.25], ["Rb", "8j", 0.2122, 0.3183, 0], ["Sc", "4b", 0.5, 0, 0.25], ["Bi", "8j", 0.1875, 0.5968, 0]], "relaxed_in": "r²SCAN+rVV10", "starting_structure": "a guess, made by putting other elements into another crystal's structure, and relaxing or resizing it with learned potentials"}, "ground_state": {"method": "r²SCAN+rVV10", "program": "dft", "energy_above_hull_meV_per_atom": 0, "magnetic_order": "none"}, "run_times": {"this_property": ["r²SCAN+rVV10 single point with band energies, 6 runs (12 atoms, 48 k-points): from 12 s (bands at 26 k-points) to 53 s (bands at 191 k-points) on 16 vCPUs (Intel Xeon), summing to 3.1 min.", "BoltzTraP2, band interpolation and Boltzmann transport (12 atoms, 3 bands, 372 irreducible k-points): 7 s on 4 vCPUs (AMD EPYC).", "Together these used 51 vCPU-minutes."]}}